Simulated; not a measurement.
{"formula": "KH", "space_group": "Fm-3m", "property": "lattice thermal conductivity", "of": {"temperature_K": 300}, "method": {"name": "the phonons' Boltzmann equation with three-phonon, four-phonon and isotope scattering, and wave-like tunnelling between branches, on forces from r²SCAN", "program": "The DFT code, phono3py 4.13 and FourPhonon 1.3, with our own scripts for the force constants", "known_error": "In our test of r²SCAN near 300 K on 7 crystals with such strongly damped phonons, it was typically a factor of 1.4 from the measured value, and mostly too low. None of those was a metal or a magnet, or held hydrogen."}, "notes": ["The conductivity is a mean over directions, for the perfect lattice as it is at 0 K, whether or not that survives to this temperature.", "The force constants were fitted to the forces in 72 randomly displaced supercells, with Born charges found by perturbation theory with r²SCAN.", "The strongest bonds set the cubic forces' share, which says little of a loosely held atom.", "The carriers' medians are weighted by the heat that each mode carries, and that of the free path needn't be the product of the other two. These medians follow whichever modes still carry the heat, so more scattering can raise them.", "Branches are counted from the lowest at each wavevector.", "The phonons' mesh has 9,261 wavevectors, and a listed mode's share of the heat is that of all its equivalent wavevectors together. The modes nearest Γ also stand for the longer waves that the mesh misses, so their shares, and those of the lowest frequencies, depend on the mesh. The four-phonon rates are sampled at random, so the lifetime and share of a mode that is scattered mostly that way can be far off.", "Tunnelling between branches is in the conductivity, and is left out of the shares of the heat and of the medians.", "The grains' walls are taken to scatter every phonon.", "Hydrogen's zero-point motion is large, and its effect on the force constants is left out. In our test, r²SCAN gave LiH 1.5 times its measured conductivity, and NaH 3 times a pressed pellet's.", "Wavevectors q are in the reciprocal axes of the conventional cell.", "The remaining notes are on the crystal's structure and ground state.", "The gap in r²SCAN is typically 20 to 30% too narrow, by our tests."], "caution": "Some of these results are doubtful; see the notes after them.", "values": {"conductivity_W_per_m_K": 7.9, "isotopically_pure_conductivity_W_per_m_K": 8.2, "conductivity_in_100_nm_grains_W_per_m_K": 5.4, "frequency_below_which_heat_is_carried_in_100_nm_grains_cm-1": {"50%": 88, "90%": 120}, "percent_of_heat_by_the_lowest_three_branches_in_100_nm_grains": 98, "lattice_thermal_diffusivity_mm2_per_s": 5.8, "isochoric_heat_capacity_MJ_per_m3_K": 1.37, "heat_carriers": {"median_free_path_nm": 28, "median_speed_km_per_s": 2.2, "median_lifetime_ps": 12, "percent_of_heat_capacity_that_carries_half_the_heat": 5.7}, "frequency_below_which_heat_is_carried_cm-1": {"50%": 79, "90%": 115}, "percent_of_heat_by_frequency_cm-1": {"0 to 20": 7, "20 to 40": 17, "40 to 60": 10, "60 to 80": 19, "80 to 100": 22, "100 to 120": 18, "120 to 140": 6, "over 140": 2}, "percent_of_heat_by_branch": {"1": 24, "2": 44, "3": 31, "4": 0, "5": 1, "6": 1}, "modes_that_carry_the_most_heat": [{"branch": 3, "at": "q = (1/21, 1/21, 1/21)", "equivalent_wavevectors": 8, "frequency_cm-1": 21, "speed_km_per_s": 4.3, "lifetime_ps": 150, "percent_of_heat": 5.2}, {"branch": 1, "at": "q = (2/21, 0, 0)", "equivalent_wavevectors": 6, "frequency_cm-1": 14, "speed_km_per_s": 2.5, "lifetime_ps": 340, "percent_of_heat": 2.9}, {"branch": 2, "at": "q = (2/21, 0, 0)", "equivalent_wavevectors": 6, "frequency_cm-1": 14, "speed_km_per_s": 2.5, "lifetime_ps": 340, "percent_of_heat": 2.9}, {"branch": 1, "at": "q = (2/21, 2/21, 0)", "equivalent_wavevectors": 12, "frequency_cm-1": 21, "speed_km_per_s": 2.6, "lifetime_ps": 160, "percent_of_heat": 2.4}, {"branch": 1, "at": "q = (4/21, 2/21, 0)", "equivalent_wavevectors": 24, "frequency_cm-1": 32, "speed_km_per_s": 2.5, "lifetime_ps": 92, "percent_of_heat": 2.1}, {"branch": 3, "at": "q = (2/21, 2/21, 0)", "equivalent_wavevectors": 12, "frequency_cm-1": 35, "speed_km_per_s": 4.2, "lifetime_ps": 26, "percent_of_heat": 1.0}, {"branch": 3, "at": "q = (5/21, 1/7, 1/21)", "equivalent_wavevectors": 48, "frequency_cm-1": 70, "speed_km_per_s": 3.8, "lifetime_ps": 7.9, "percent_of_heat": 0.9}, {"branch": 3, "at": "q = (4/21, 4/21, 2/21)", "equivalent_wavevectors": 24, "frequency_cm-1": 71, "speed_km_per_s": 3.8, "lifetime_ps": 17, "percent_of_heat": 0.9}], "heat_capacity_weighted_anharmonic_linewidth_percent_of_frequency": 5.1, "cubic_forces_at_classical_thermal_displacements_percent_of_harmonic": 25, "four_phonon_percent_of_heat_carrying_phonons_scattering": 32, "tunnelling_percent_of_conductivity": 1}, "structure": {"cell": {"a": 5.658}, "sites": [["K", "4a", 0, 0, 0], ["H", "4b", 0.5, 0.5, 0.5]], "relaxed_in": "r²SCAN", "starting_structure": "a measured one from the Crystallography Open Database"}, "ground_state": {"method": "r²SCAN", "program": "dft", "energy_above_hull_meV_per_atom": 0, "magnetic_order": "none"}, "notes_on_the_results": {"notes": ["The conductivity would be 77% higher without four-phonon scattering, and 9% lower in the relaxation-time approximation. The rise without four-phonon scattering is more than those collisions' share suggests, partly since it rests on modes with little other scattering, which are sampled coarsely.", "Our own correction for the longest sound waves, which phono3py's mesh samples poorly, gives 6% of the conductivity.", "By the fitted force constants, the lowest optical mode at Γ is 480 cm⁻¹, with 97% of its kinetic energy on H; and the lowest mode of the waves that double the cell, at L, is 85 cm⁻¹, moving the atoms mostly across the wavevector, with 100% of its kinetic energy on K.", "At 300 K its phonons are strongly damped. Heat then also shifts their frequencies, which is left out, and can change the value by a third or more.", "A separate calculation of its harmonic spectrum, by frozen waves, found no imaginary mode at its own wavevectors.", "The remaining notes are on the crystal's structure and ground state.", "Learned potentials relaxed some other structures of this formula and put them higher, and DFT didn't calculate them, so one may still be lower."]}, "run_times": {"this_property": ["Drawing of randomly displaced supercells: 1 s on 4 vCPUs (AMD EPYC).", "r²SCAN single point, 70 runs: from 8 s (24 atoms, 8 k-points) to 21 s (32 atoms, 12 k-points) on 4 vCPUs (AMD EPYC), summing to 15 min.", "r²SCAN single point, 6 runs: from 6 s (28 atoms, 18 k-points) to 15 s (30 atoms, 3×3×3 k-mesh) on 16 vCPUs (AMD EPYC), summing to 62 s.", "r²SCAN DFPT permittivity and Born charges with their ground state (2 atoms, 6×6×6 k-mesh, further k-points of its own for the field's response): 8 s on 4 vCPUs (AMD EPYC).", "phono3py and FourPhonon, phonon Boltzmann transport with three-phonon scattering and randomly sampled four-phonon processes, after a fit of force constants to given forces (2 atoms, 9,261 three-phonon q-points): 1.7 min on 16 vCPUs (AMD EPYC).", "Together these used 1.8 vCPU-hours."]}}